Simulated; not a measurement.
{"formula": "Rb2NaCoF6", "space_group": "Immm", "property": "infrared spectrum", "method": {"name": "r²SCAN+U (U = 2.3 eV on Co), from the harmonic vibrations at Γ and the Born charges, with those charges from Berry phases, and with the electronic permittivity in HSE06", "program": "dft", "known_error": "In our tests of r²SCAN on 200 measured infrared and Raman lines of 41 crystals, half of the frequencies were within 1.6% and nine in ten within 7%, soft ones worst, but no intensity was compared with a measurement; none of those tests was on a magnet."}, "notes": ["In our tests HSE06's electronic permittivity was 5% below the measured one in MnO, and 7 to 25% below PBEsol+U's in four oxides.", "By symmetry, the optical modes are 4Ag + 2B1g + 3B2g + 3B3g, seen in Raman spectra alone; 4B1u + 5B2u + 5B3u, seen in infrared spectra alone; and Au, seen in neither.", "Only a few kinds of bond are examined in naming a mode's motion, so it may also stretch others.", "The lines are at their harmonic, transverse frequencies. Stability away from Γ wasn't calculated. Intensities are areas, averaged over directions and for a mole of the formula as it's written. A relative one has the largest as 100, and is null where symmetry forbids the line. Brackets give the direction of the field that is absorbed. Only the main shares of the kinetic energy are given.", "The remaining notes are on the crystal's structure and ground state.", "In our tests on five chlorides and bromides, the gap in r²SCAN with a U was up to 1.5 eV too narrow. We have tested no fluoride, whose gap may be several eV too narrow.", "r²SCAN+U can choose the wrong magnetic order, or give one to a crystal that really has none.", "With a U, an order of the d orbitals can distort a crystal far more than it really does."], "caution": "Some of these results are doubtful; see the notes after them.", "values": {"infrared_active_lines": 14, "strongest_line_cm-1": 467, "its_intensity_km_per_mol": 365, "total_intensity_km_per_mol": 1934, "highest_polar_longitudinal_frequency_cm-1": 549, "lines": [{"frequency_cm-1": 91, "symmetry": "B3g", "relative_intensity": null, "raman_active": true, "kinetic_energy": "Rb 64%, F 36%"}, {"frequency_cm-1": 94, "symmetry": "Ag", "relative_intensity": null, "raman_active": true, "kinetic_energy": "Rb 100%"}, {"frequency_cm-1": 94, "symmetry": "B2g", "relative_intensity": null, "raman_active": true, "kinetic_energy": "Rb 92%"}, {"frequency_cm-1": 95, "symmetry": "B1g", "relative_intensity": null, "raman_active": true, "kinetic_energy": "F 100%", "motion": "turns CoF₆ groups"}, {"frequency_cm-1": 96, "symmetry": "B3g", "relative_intensity": null, "raman_active": true, "kinetic_energy": "F 64%, Rb 36%", "motion": "turns CoF₆ groups"}, {"frequency_cm-1": 102, "symmetry": "B2g", "relative_intensity": null, "raman_active": true, "kinetic_energy": "F 93%", "motion": "turns CoF₆ groups"}, {"frequency_cm-1": 110, "symmetry": "B2u (∥ b)", "relative_intensity": 20, "raman_active": false, "kinetic_energy": "Rb 53%, F 28%"}, {"frequency_cm-1": 113, "symmetry": "B1u (∥ c)", "relative_intensity": 19, "raman_active": false, "kinetic_energy": "Rb 53%, F 28%"}, {"frequency_cm-1": 114, "symmetry": "B3u (∥ a)", "relative_intensity": 19, "raman_active": false, "kinetic_energy": "Rb 53%, F 28%"}, {"frequency_cm-1": 170, "symmetry": "B1g", "relative_intensity": null, "raman_active": true, "kinetic_energy": "F 100%", "motion": "stretches Co–F antisymmetrically"}, {"frequency_cm-1": 175, "symmetry": "B2u (∥ b)", "relative_intensity": 2, "raman_active": false, "kinetic_energy": "F 99%", "motion": "bends CoF₆ groups"}, {"frequency_cm-1": 177, "symmetry": "B3u (∥ a)", "relative_intensity": 6, "raman_active": false, "kinetic_energy": "F 96%", "motion": "bends CoF₆ groups"}, {"frequency_cm-1": 186, "symmetry": "Au", "relative_intensity": null, "raman_active": false, "kinetic_energy": "F 100%", "motion": "bends CoF₆ groups"}, {"frequency_cm-1": 213, "symmetry": "B2u (∥ b)", "relative_intensity": 46, "raman_active": false, "kinetic_energy": "Na 77%, F 23%"}, {"frequency_cm-1": 214, "symmetry": "B3u (∥ a)", "relative_intensity": 47, "raman_active": false, "kinetic_energy": "Na 74%, F 26%"}, {"frequency_cm-1": 215, "symmetry": "B1u (∥ c)", "relative_intensity": 42, "raman_active": false, "kinetic_energy": "Na 79%, F 21%"}, {"frequency_cm-1": 241, "symmetry": "B2g", "relative_intensity": null, "raman_active": true, "kinetic_energy": "F 100%", "motion": "bends CoF₆ groups"}, {"frequency_cm-1": 251, "symmetry": "B3g", "relative_intensity": null, "raman_active": true, "kinetic_energy": "F 100%", "motion": "bends CoF₆ groups"}, {"frequency_cm-1": 266, "symmetry": "Ag", "relative_intensity": null, "raman_active": true, "kinetic_energy": "F 100%", "motion": "bends CoF₆ groups"}, {"frequency_cm-1": 277, "symmetry": "B3u (∥ a)", "relative_intensity": 13, "raman_active": false, "kinetic_energy": "F 50%, Co 37%", "motion": "bends CoF₆ groups"}, {"frequency_cm-1": 278, "symmetry": "B2u (∥ b)", "relative_intensity": 11, "raman_active": false, "kinetic_energy": "F 52%, Co 36%", "motion": "bends CoF₆ groups"}, {"frequency_cm-1": 286, "symmetry": "B1u (∥ c)", "relative_intensity": 13, "raman_active": false, "kinetic_energy": "F 52%, Co 38%", "motion": "bends CoF₆ groups"}, {"frequency_cm-1": 371, "symmetry": "Ag", "relative_intensity": null, "raman_active": true, "kinetic_energy": "F 100%", "motion": "stretches Co–F antisymmetrically"}, {"frequency_cm-1": 448, "symmetry": "B1u (∥ c)", "relative_intensity": 93, "raman_active": false, "kinetic_energy": "F 68%, Co 32%", "motion": "stretches Co–F antisymmetrically"}, {"frequency_cm-1": 467, "symmetry": "B3u (∥ a)", "relative_intensity": 100, "raman_active": false, "kinetic_energy": "F 70%, Co 30%", "motion": "stretches Co–F antisymmetrically"}, {"frequency_cm-1": 484, "symmetry": "B2u (∥ b)", "relative_intensity": 100, "raman_active": false, "kinetic_energy": "F 67%, Co 33%", "motion": "stretches Co–F antisymmetrically"}, {"frequency_cm-1": 521, "symmetry": "Ag", "relative_intensity": null, "raman_active": true, "kinetic_energy": "F 100%", "motion": "stretches Co–F symmetrically"}]}, "structure": {"cell": {"a": 5.897, "b": 5.955, "c": 8.448}, "sites": [["Rb", "4i", 0, 0, 0.2508], ["Na", "2b", 0, 0.5, 0.5], ["Co", "2d", 0.5, 0, 0.5], ["F", "4j", 0.5, 0, 0.269], ["F", "8n", 0.2262, 0.2697, 0]], "relaxed_in": "r²SCAN+U (U = 2.3 eV on Co)", "starting_structure": "a calculated one from the Materials Project"}, "ground_state": {"method": "r²SCAN+U", "program": "dft", "energy_above_hull_meV_per_atom": 0, "magnetic_order": "antiferromagnetic"}, "notes_on_the_results": {"notes": ["The second strongest line, at 484 cm⁻¹, is 100% as strong as the strongest, so a small error could make them change places.", "The Born charges, as means over directions and each element's atoms, are 1.23 for Rb, 1.24 for Na, 2.90 for Co and −1.10 for F. A line's dipole needn't follow from the mean Born charges, since their principal values run from −1.59 to −0.85 for F. A flat surface's strongest phonon polariton, at which the permittivity is −1, lies at 516 cm⁻¹, and most of its motion is that of lines of higher frequency than the one at 467 cm⁻¹.", "The remaining notes are on the crystal's structure and ground state.", "The crystal's structure is within 0.1 Å of space group Fm-3m.", "The crystal's relaxation began in space group Fm-3m with 10 atoms in the primitive cell, and didn't keep that symmetry."]}, "run_times": {"this_property": ["r²SCAN+U finite-difference Γ-point phonons with their ground state (20 atoms, 72 k-points, spin-polarised): 3.7 min on 16 vCPUs (AMD EPYC).", "r²SCAN+U single point with Berry-phase polarisation, 15 runs (20 atoms, 100 k-points, spin-polarised): 11 to 52 s each on 16 vCPUs (AMD EPYC), summing to 6.8 min.", "HSE06 single point (20 atoms, 3×3×3 k-mesh, spin-polarised): 2.1 min on 16 vCPUs (AMD EPYC).", "HSE06 DFPT permittivity and Born charges with their ground state (20 atoms, 3×3×3 k-mesh, further k-points of its own for the field's response, spin-polarised): 2.3 min on 32 vCPUs (AMD EPYC).", "Together these used 4.6 vCPU-hours."]}}